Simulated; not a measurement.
{"formula": "C21H30AgF6Sb", "space_group": "R3", "property": "relaxed structure and formation energy", "method": {"name": "r²SCAN+rVV10", "program": "dft", "known_error": "On molecular and organic crystals with hydrogen in our tests, none with a Hubbard U, it put 14 formation energies 0.1 eV per atom below their measured enthalpies, and made volumes 5% too small, on average. Its competing phases and elements may have used any of our builds. Put on one zero, their energies agreed within 0.13 meV per atom in nine of ten, but about one magnetic run in fifty ended in another state."}, "notes": ["The values with spin–orbit coupling rest on a further run, with no atom moved. All the others leave it out.", "The hull is built from a list of measured and predicted phases of these elements, in the same method. Most of those were relaxed by a learned potential and then loosely by DFT, which in a few left the potential's cell as it was.", "In our tests the cohesive energies of 22 transition metals missed by 0.4 eV per atom on average, and a compound carries its elements' errors in proportion.", "The formation energy leaves out zero-point energy, which matters with so much hydrogen.", "The cohesive energy is relative to free atoms, and not to free molecules.", "An organic compound can lie far above the hull and still keep, since its bonds change only over high barriers.", "The groups are judged by their atoms' distances, and leave out bonds to metals.", "A label such as C1 counts that element's sites, in the structure's order.", "Our list of phases has no other structure of this formula, so none was compared.", "r²SCAN+rVV10 puts Cu's and Ag's filled d levels too high, so such a compound's gap is typically 0.6 to 1.1 eV too narrow, and can close."], "values": {"formation_energy_eV_per_atom": -0.365, "energy_above_hull_meV_per_atom": 124, "cohesive_energy_eV_per_atom": 4.49, "band_gap_eV": 3.79, "gap_is_direct": false, "least_direct_gap_eV": 3.81, "density_g_per_cm3": 2.04, "volume_Å3_per_atom": 8.66, "magnetic_order": "none", "formation_energy_with_spin_orbit_eV_per_atom": -0.364, "band_gap_with_spin_orbit_eV": 3.8, "least_direct_gap_with_spin_orbit_eV": 3.81, "covalent_groups_of_non_metals_per_formula_unit": {"C7H10": 3}, "dimensions_of_bonding": 0, "is_polar": true, "nearest_neighbours_Å": {"C–H": 1.08, "Sb–F": 1.89, "Ag–C": 2.34}, "neighbours": {"Ag": "6 C (3 at 2.34 and 3 at 2.38 Å)", "C1, C3 and C7": "2 H at 1.09 to 1.10 Å (108 to 110° apart) and 2 C at 1.54 to 1.57 Å (C–C–C 95 to 103°)", "C2 and C4": "1 H at 1.09 Å and 3 C at 1.51 to 1.57 Å", "C5 and C6": "1 H at 1.08 Å, 2 C at 1.37 to 1.51 Å (C–C–C 107°) and 1 Ag at 2.34 to 2.38 Å", "Sb": "6 F (3 at 1.89 and 3 at 1.90 Å) [SbF₆ octahedron]", "H1, H2, H3, H4, H5, H6, H7, H8, H9 and H10": "1 C at 1.08 to 1.10 Å", "F1 and F2": "1 Sb at 1.89 to 1.90 Å"}, "shortest_distances_of_other_pairs_Å": {"Ag–Sb": 3.91}, "lowest_mixture_of_other_formulas": [{"formula": "CH4", "space_group": "I-43m", "share_of_atoms": 0.572, "formation_energy_eV_per_atom": -0.258, "structure_is_from": "the Materials Project"}, {"formula": "C", "share_of_atoms": 0.241}, {"formula": "HF", "space_group": "Cmc2_1", "share_of_atoms": 0.102, "formation_energy_eV_per_atom": -1.678, "structure_is_from": "our own calculations"}, {"formula": "SbF3", "space_group": "Ama2", "share_of_atoms": 0.068, "formation_energy_eV_per_atom": -2.51, "structure_is_from": "the Materials Project"}, {"formula": "Ag", "share_of_atoms": 0.017}], "energy_above_that_mixture_meV_per_atom": 124}, "structure": {"cell": {"a": 11.29, "c": 13.881}, "sites": [["Ag", "3a", 0, 0, 0.0015], ["C", "9b", 0.0018, 0.2463, 0.5722], ["C", "9b", 0.0829, 0.4048, 0.5609], ["C", "9b", 0.0961, 0.8847, 0.594], ["C", "9b", 0.1054, 0.751, 0.5932], ["C", "9b", 0.1324, 0.4542, 0.6619], ["C", "9b", 0.1907, 0.7655, 0.681], ["C", "9b", 0.2135, 0.4236, 0.5118], ["Sb", "3a", 0, 0, 0.2834], ["H", "9b", 0.0073, 0.6568, 0.5873], ["H", "9b", 0.0264, 0.4471, 0.5254], ["H", "9b", 0.0267, 0.8791, 0.5373], ["H", "9b", 0.0653, 0.2609, 0.0486], ["H", "9b", 0.0574, 0.8989, 0.6626], ["H", "9b", 0.1189, 0.3768, 0.2952], ["H", "9b", 0.1339, 0.4167, 0.1717], ["H", "9b", 0.1483, 0.7282, 0.752], ["H", "9b", 0.1359, 0.0945, 0.8343], ["H", "9b", 0.1756, 0.8073, 0.4436], ["F", "9b", 0.0774, 0.9207, 0.2027], ["F", "9b", 0.1593, 0.0816, 0.3609]], "relaxed_in": "r²SCAN+rVV10", "before_relaxation": {"source": "a measured one from the Crystallography Open Database", "space_group": "R3", "cell": {"a": 11.512, "c": 14.124}, "sites": [["Ag", "3a", 0, 0, 0], ["C", "9b", 0.0037, 0.2479, 0.5723], ["C", "9b", 0.0827, 0.4045, 0.562], ["C", "9b", 0.0993, 0.8846, 0.5932], ["C", "9b", 0.1097, 0.7537, 0.5932], ["C", "9b", 0.1314, 0.4529, 0.6616], ["C", "9b", 0.1936, 0.7679, 0.6806], ["C", "9b", 0.2109, 0.4235, 0.5139], ["Sb", "3a", 0, 0, 0.2843], ["H", "9b", 0.0236, 0.667, 0.5863], ["H", "9b", 0.0348, 0.4455, 0.5294], ["H", "9b", 0.0368, 0.8808, 0.5435], ["H", "9b", 0.068, 0.254, 0.0324], ["H", "9b", 0.0686, 0.8985, 0.6555], ["H", "9b", 0.1142, 0.3859, 0.2916], ["H", "9b", 0.1291, 0.418, 0.1797], ["H", "9b", 0.1453, 0.7277, 0.7471], ["H", "9b", 0.1475, 0.0936, 0.8387], ["H", "9b", 0.1823, 0.8072, 0.4529], ["F", "9b", 0.0662, 0.9149, 0.2056], ["F", "9b", 0.154, 0.069, 0.3597]]}}, "measured": ["Measured at 100 K: a = 11.512 Å and c = 14.124 Å (Fianchini et al., Chemical communications (Cambridge, England), 2009; COD 7104965). The relaxed volume is 5.5% smaller. In the measured cell, the relaxed fractional coordinates put every atom but H within 0.13 Å of its measured place, and every H within 0.26 Å. A measured place of H is often rough, above all where it was found with X-rays, which hardly see H and put it too near the atom that it is bonded to."], "notes_on_the_results": {"notes": ["DFT reaches this structure both by itself and after a learned potential has taken the relaxation's first steps. No distortion of lower symmetry was looked for, except any that an order of spins or orbitals brings, so the crystal may be unstable against one.", "Its volume ends 5% smaller than in the measured structure from which it began. The calculation leaves out thermal and zero-point expansion.", "The strongest bonds, judged by their lengths, form separate AgC₂₁H₃₀ and SbF₆ groups, and the shortest contact between those is H–H at 2.24 Å. That joins two of one kind of part, and not parts of different kinds. Between atoms other than H it is C–F at 3.00 Å.", "The formation energy is relative to fcc Ag, graphite, rhombohedral Sb, H₂ molecules and F₂ molecules.", "No moments survive from a start with parallel spins.", "The band gap is indirect, from a point near k = (0, 0, 0.39) to Γ. At their nearest, the two edges' k-points lie 0.17 Å⁻¹ apart. The least direct gap lies at Γ. Here k is in the reciprocal axes of the conventional cell."]}, "run_times": {"relaxation_and_ground_state": ["The learned potential PET-MAD, first guess at the structure, which DFT may not use (59 atoms): 28 s on 4 vCPUs (AMD EPYC).", "r²SCAN+rVV10 single point, 3 runs (59 atoms, 3×3×3 k-mesh): from 11 s to 21 s (spin-polarised) on 16 vCPUs (Intel Xeon), summing to 52 s.", "r²SCAN+rVV10 relaxation, 3 runs (59 atoms): from 28 s (81 k-points, 2 steps) to 43 s (3×3×3 k-mesh, 11 steps) on 16 vCPUs (Intel Xeon), summing to 1.7 min.", "r²SCAN+rVV10 single point with band energies, 4 runs (59 atoms, 3×3×3 k-mesh): from 14 s (bands at 1 k-point) to 45 s (bands at 37 k-points) on 16 vCPUs (Intel Xeon), summing to 1.8 min.", "r²SCAN+rVV10+SOC single point with band energies (59 atoms, 3×3×3 k-mesh, bands at 11 k-points): 43 s on 16 vCPUs (Intel Xeon).", "Together these used 84 vCPU-minutes."]}}